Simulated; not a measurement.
{"formula": "Ti2Pd", "space_group": "I4/mmm", "property": "Raman spectrum", "method": {"name": "harmonic modes at Γ, from force constants by perturbation theory in r²SCAN", "program": "The DFT code, with our own scripts for the modes and their symmetries", "known_error": "In our tests on 8 metals, half of 23 measured Raman lines were met within 2.1%, but three were 13 to 15% off."}, "notes": ["The lines' areas aren't calculated.", "The k-points can move a metal's low modes far: in our tests a denser mesh raised one by half in one metal, and made a large imaginary one real in another."], "caution": "Some of these results are doubtful; see the notes after them.", "structure": {"cell": {"a": 3.102, "c": 9.933}, "sites": [["Ti", "4e", 0, 0, 0.3359], ["Pd", "2a", 0, 0, 0]], "relaxed_in": "r²SCAN", "starting_structure": "a measured one from the Crystallography Open Database"}, "values": {"lines_allowed_by_symmetry": 2, "strongest_line_cm-1": null, "strongest_line_percent_of_area": null, "strongest_line_efficiency_1e-9_per_cm_per_sr": null, "total_efficiency_1e-9_per_cm_per_sr": null, "lines": [{"frequency_cm-1": 259, "symmetry": "Eg", "kinetic_energy_and_motion": "Ti 100%"}, {"frequency_cm-1": 317, "symmetry": "A1g", "kinetic_energy_and_motion": "Ti 100%"}], "optical_modes_by_where_symmetry_allows_them": {"Raman": "A1g + Eg", "infrared": "A2u + Eu"}}, "ground_state": {"method": "r²SCAN", "program": "dft", "energy_above_hull_meV_per_atom": 0, "magnetic_order": "none"}, "notes_on_the_results": {"notes": ["In r²SCAN the crystal has no gap, so any laser would be in resonance.", "A separate calculation of its harmonic spectrum, by frozen waves, found no imaginary mode at its own wavevectors."]}, "run_times": {"this_property": ["r²SCAN DFPT Γ-point phonons with their ground state (3 atoms, 3,969 k-points): 2.3 min on 16 vCPUs (Intel Xeon)."]}}